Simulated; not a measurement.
{"formula": "La2FeAlO6", "space_group": "R-3", "property": "refractive index and optical absorption", "method": {"name": "r²SCAN+U by independent particles, moved to HSE06's gap, without excitons, local fields, phonons or spin–orbit coupling", "program": "dft", "known_error": "We have no test on magnets, and in our tests on 54 other crystals with direct gaps over 1.2 eV, it missed the refractive index measured below the gap by 3% on average."}, "notes": ["In a magnet one shift for all transitions is crude, and those within an ion's own shell, which colour many such crystals, are missing. r²SCAN+U misplaces the f levels of La, so the transitions from or to them are unreliable.", "The onsets share the error of HSE06's gap. In our tests on 44 magnetic insulators of 3d metals, HSE06 missed the measured gap, mostly an edge of absorption, by 0.7 eV on average, and was usually too wide.", "The remaining notes are on the crystal's structure and ground state.", "In our tests on oxides, the gap in r²SCAN with a U missed measured ones by 0.5 eV on average, and was about as often too wide as too narrow.", "r²SCAN+U can choose the wrong magnetic order, or give one to a crystal that really has none."], "caution": "Some of these results are doubtful; see the notes after them.", "structure": {"cell": {"a": 5.491, "c": 13.294}, "sites": [["La", "6c", 0, 0, 0.2504], ["Fe", "3a", 0, 0, 0], ["Al", "3b", 0, 0, 0.5], ["O", "18f", 0.01, 0.4496, 0.2481]], "relaxed_in": "r²SCAN+U (U = 2.5 eV on Fe)", "starting_structure": "a calculated one, made by putting other elements into a structure from the Materials Project or the Crystallography Open Database and relaxing it with the learned potential PET-OMat"}, "values": {"refractive_index_at_long_wavelengths": 2.12, "electronic_permittivity": 4.47, "refractive_index_at_589_nm": 2.17, "refractive_index_at_589_nm_by_polarisation": {"across c": 2.18, "along c": 2.14}, "birefringence_at_long_wavelengths": 0.04, "birefringence_at_589_nm": 0.043, "abbe_number": 28, "onset_of_direct_absorption_at_1_per_μm_eV": 3.96, "onset_above_band_gap_eV": 0.23, "onset_of_direct_absorption_at_10_per_μm_eV": 4.49, "direct_absorption_at_589_nm_per_μm": 0, "efficiency_of_an_ideal_solar_cell_0.5_μm_thick_by_direct_absorption_percent": 0.1}, "ground_state": {"method": "r²SCAN+U", "program": "dft", "energy_above_hull_meV_per_atom": 21, "magnetic_order": "antiferromagnetic"}, "notes_on_the_results": {"notes": ["Every transition is moved up by 1.05 eV, which makes the least direct gap 3.72 eV, as in HSE06. That is also its band gap.", "The transition across r²SCAN+U's least direct gap is forbidden or nearly so: its Kane energy 2|p|²/m is under 0.01 eV. No transition at that point up to 3.0 eV higher has a mean Kane energy of 1 eV.", "The polarisations' onsets lie close together: their spread, from where one reaches 1 per μm to where all do, is 0.07 eV.", "Up to 11 eV, the mean ε₂, smoothed, has peaks of 4.3 at 7.4 eV and 7.2 at 9.2 eV.", "The order of its spins splits polarisations that the given structure makes alike, so the spread of the onsets is unsure, and the birefringence may owe something to that order."]}, "run_times": {"this_property": ["HSE06 single point with band energies (20 atoms, 32 k-points, bands at 1 k-point, spin-polarised): 51 s on 16 vCPUs (AMD EPYC).", "r²SCAN+U single point with independent-particle optics, 2 runs (20 atoms, 200 k-points, spin-polarised): 86 s (1 k-point for the optics, 88 empty bands) and 34 min (112 empty bands) on 16 vCPUs (AMD EPYC).", "Together these used 9.7 vCPU-hours."]}}